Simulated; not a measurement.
{"formula": "Ba2Rh5Ge4", "space_group": "Fmmm", "property": "optical response and colour of a metal", "method": {"name": "r²SCAN", "program": "dft", "known_error": "In our tests on 21 metals, its reflectance near 633 nm missed the measured one by 4 percentage points in the median, but by 19 to 28 in copper, TiN and AuAl₂, and in an earlier test by 38 in VN."}, "notes": ["The spectrum is that of independent particles, without local fields or spin–orbit coupling. The free electrons' damping isn't calculated, but taken as 0.1 eV. The transitions between bands are smeared by 0.1 eV, and their lifetimes, which would smooth peaks and dips, are left out.", "A reflectance is a flat surface's at normal incidence, and the colour is that of its mirror reflection in daylight. They and ε are means over polarisations. The film is free-standing and has that mean ε, and the sunlight is AM1.5G. The sphere is far smaller than the wavelength, and a value for a range is a mean over photon energy.", "The lowest plasmon is taken as the first energy at which ε₁ rises through zero with an ε₂ under 2, or under 5 if that zero is sharp. The strongest peak of energy loss can lie far higher. Over 8 eV ε₁ often grazes zero, so the plasmon can be many eV wide, and another zero could have counted. Its energy hasn't been tested against measurement."], "structure": {"cell": {"a": 5.882, "b": 10.523, "c": 14.124}, "sites": [["Ba", "8i", 0, 0, 0.3685], ["Rh", "4a", 0, 0, 0], ["Rh", "8e", 0.25, 0.25, 0], ["Rh", "8f", 0.25, 0.25, 0.25], ["Ge", "16m", 0, 0.1646, 0.1272]], "relaxed_in": "r²SCAN", "starting_structure": "a calculated one from the Alexandria database"}, "values": {"unscreened_plasma_energy_of_free_electrons_eV": 3.09, "least_unscreened_plasma_energy_over_polarisations_eV": 1.92, "polarisation_of_plasmon_and_onset": "along c", "lowest_plasmon_eV": 12.01, "interband_onset_eV": null, "reflectance_percent": {"450 nm": 42, "550 nm": 48, "633 nm": 51, "650 nm": 53}, "permittivity_at_633_nm": {"ε1": 0.76, "ε2": 13}, "interband_ε2": {"0.5 eV": 81, "0.75 eV": 34, "1 eV": 23, "1.25 eV": 25, "1.5 eV": 15, "2 eV": 13, "3 eV": 9.7, "5 eV": 6.4}, "colour_CIELAB": {"L*": 74, "a*": 2, "b*": 7, "C*": 7}, "sunlight_absorbed_by_an_opaque_piece_percent": 47, "daylight_through_a_10_nm_film_percent": 36, "width_of_hyperbolic_range_eV": 0.0, "absorption_of_a_small_sphere_in_water_um2_per_um3": {"400 to 700 nm": 21, "700 to 1350 nm": 5.7}, "mean_interband_ε2_from_800_to_2500_nm": 31}, "ground_state": {"method": "r²SCAN", "program": "dft", "energy_above_hull_meV_per_atom": 44, "magnetic_order": "none"}, "notes_on_the_results": {"notes": ["The free electrons' plasma energy is 3.09 eV (1.9 along a, 2.1 along b and 4.5 along c). The plasmon is given for light polarised along c, where the crystal conducts best. That polarisation's ε₁ first rises through zero at 4.13 eV, but with an ε₂ of 6.1 that is too damped to count as a plasmon. The lowest zero that is sharp, or has little loss, is the plasmon at 12.01 eV.", "For light polarised along c, the ε₂ of the transitions between bands is already over 1 at 0.3 eV, the lowest energy that is looked at, so no onset is given. A clear window, in which it stays under 1 just above the plasmon, is looked for only where the plasmon lies under 5 eV.", "At 633 nm, by axis, ε is 7.6 + 16i along a, 2.1 + 15i along b and −7.4 + 8.5i along c. Depending on the polarisation, it reflects 44% along a, 47% along b and 63% along c, a contrast of 19 points.", "The absorption of a small sphere of it in water has no strong, clear peak between 0.5 and 5 eV, but rises to 49 μm² per μm³ by 5 eV. The sphere's plasmon needs ε₁ near −3.5 and a small ε₂.", "From 0.76 eV to 4.13 eV, ε₁ is negative for one polarisation and positive for another, and that is the widest of several such stretches. But to count as hyperbolic it has to be larger in size than ε₂ in both, and no such range is 0.05 eV wide. Within that stretch it comes nearest at 1.76 eV, where ε is 8.0 + 14i along a, 3.9 + 15i along b and −14 + 9.7i along c."]}, "run_times": {"this_property": ["r²SCAN single point with independent-particle optics (11 atoms, 256 k-points, 128-point k-mesh for the optics, 181 bands, k·p interpolation between the k-points): 1.7 min on 4 vCPUs (AMD EPYC)."]}}